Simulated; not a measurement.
{"formula": "ScCo3Zn9", "space_group": "C2/m", "property": "relaxed structure and formation energy", "method": {"name": "r²SCAN", "program": "dft", "known_error": "On magnetic metals in our tests, it missed measured formation enthalpies by 0.08 eV per atom and volumes by 2% on average."}, "notes": ["A learned potential took the relaxation's first steps, and DFT finished it. No distortion of lower symmetry was looked for, except any that an order of spins or orbitals brings, so the crystal may be unstable against one.", "The hull is built from a list of measured and predicted phases of these elements, in the same method. Most of those were relaxed by a learned potential and then loosely by DFT, which in a few left the potential's cell as it was.", "In our tests the cohesive energies of 22 transition metals missed by 0.4 eV per atom on average, and a compound carries its elements' errors in proportion.", "The states at the Fermi level are averaged over about 0.1 eV.", "A label such as Co1 counts that element's sites, in the structure's order.", "Our list of phases has no other structure of this formula, so none was compared.", "r²SCAN puts the magnetic metals Cr, Fe and Co too low in energy beside many of their compounds, so one that has been made can seem unstable, most of all where that element is among its competing phases. In our tests, the formation energies of CoSb, Co₂P, Zr₂Co, HfCo₂, FeGe, FeSi and Cr₃Si lay about 0.1 to 0.2 eV per atom above measured ones, but those of Pt's alloys with Cr or Fe (CrPt₃, FePt, FePt₃ and Fe₃Pt) lay about as far below.", "r²SCAN can give a metal moments that are too large, or that the real one lacks, and can choose the wrong order."], "structure": {"cell": {"a": 4.901, "b": 11.92, "c": 6.593, "beta": 111.23}, "sites": [["Sc", "2a", 0, 0, 0], ["Co", "2c", 0, 0, 0.5], ["Co", "4e", 0.25, 0.25, 0], ["Zn", "2d", 0, 0.5, 0.5], ["Zn", "8j", 0.1135, 0.3902, 0.2162], ["Zn", "8j", 0.1538, 0.1727, 0.3346]], "relaxed_in": "r²SCAN", "before_relaxation": {"source": "a calculated one from the Alexandria database", "space_group": "C2/m", "cell": {"a": 5.004, "b": 12.117, "c": 6.548, "beta": 111.49}, "sites": [["Sc", "2a", 0, 0, 0], ["Co", "2c", 0, 0, 0.5], ["Co", "4e", 0.25, 0.25, 0], ["Zn", "2d", 0, 0.5, 0.5], ["Zn", "8j", 0.1123, 0.3901, 0.2155], ["Zn", "8j", 0.1505, 0.1716, 0.3327]]}}, "values": {"formation_energy_eV_per_atom": -0.145, "energy_above_hull_meV_per_atom": 13, "cohesive_energy_eV_per_atom": 2.56, "band_gap_eV": 0.0, "states_at_fermi_level_per_eV_per_atom": 0.45, "unenhanced_sommerfeld_coefficient_mJ_per_K2_per_mol_of_atoms": 1.05, "density_g_per_cm3": 7.49, "volume_Å3_per_atom": 13.81, "magnetic_order": "ferromagnetic", "kind_of_order_is_decided_in_this_method": true, "net_moment_μB_per_formula_unit": 4.09, "dimensions_of_bonding": 3, "is_polar": false, "nearest_neighbours_Å": {"Co–Zn": 2.44, "Sc–Zn": 2.91}, "neighbours": {"Sc": "14 Zn at 2.91 to 3.32 Å and 6 Co (4 at 3.22 and 2 at 3.30 Å)", "Co1": "10 Zn (2 at 2.45, 4 at 2.50 and 4 at 2.57 Å) and 2 Sc at 3.30 Å [icosahedron]", "Co2": "8 Zn at 2.44 to 2.59 Å, 2 Co at 2.45 Å and 2 Sc at 3.22 Å [icosahedron]", "Zn1": "2 Co at 2.45 Å, 8 Zn (4 at 2.51 and 4 at 2.64 Å) and 2 Sc at 3.32 Å [icosahedron]", "Zn2": "3 Co (1 at 2.44, 1 at 2.48 and 1 at 2.50 Å), 7 Zn at 2.51 to 2.86 Å and 2 Sc at 3.05 and 3.11 Å [distorted icosahedron]", "Zn3": "3 Co (1 at 2.54, 1 at 2.57 and 1 at 2.59 Å), 10 Zn at 2.59 to 3.30 Å and 1 Sc at 2.91 Å"}, "lowest_mixture_of_other_formulas": [{"formula": "Sc2Zn17", "space_group": "R-3m", "share_of_atoms": 0.731, "formation_energy_eV_per_atom": -0.212, "structure_is_by_analogy": true}, {"formula": "Co", "share_of_atoms": 0.224}, {"formula": "Co2Zn11", "space_group": "I-43m", "share_of_atoms": 0.045, "formation_energy_eV_per_atom": -0.065, "structure_is_from": "the Materials Project"}], "energy_above_that_mixture_meV_per_atom": 13}, "notes_on_the_results": {"notes": ["The formation energy is relative to hcp Sc (ferromagnetic in r²SCAN, unlike the real metal; the moments lower it by about 40 meV per atom), ferromagnetic fcc Co (lower in r²SCAN than its usual form) and hcp Zn.", "The relaxed crystal is itself among the listed phases, one from Alexandria."]}, "run_times": {"relaxation_and_ground_state": ["The learned potential PET-OMat, first guess at the structure, which DFT may not use (13 atoms): 9 s on 4 vCPUs (AMD EPYC).", "r²SCAN single point (13 atoms, 48 k-points, spin-polarised): 43 s on 4 vCPUs (Intel Xeon).", "r²SCAN single point, 17 runs: from 7 s (13 atoms, 300 k-points, light settings) to 6.4 min (26 atoms, 300 k-points, spin-polarised) on 16 vCPUs, summing to 29 min.", "r²SCAN relaxation, 3 runs (spin-polarised): from 1.9 min (13 atoms, 240 k-points, 6 steps) to 11 min (26 atoms, 108 k-points, 7 steps) on 16 vCPUs, summing to 19 min.", "r²SCAN single point with band energies (13 atoms, 600 k-points, bands at 368 k-points, spin-polarised): 1.8 min on 16 vCPUs (AMD EPYC).", "Together these used 13 vCPU-hours."]}}